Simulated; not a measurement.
{"formula": "Ca2Au3Ga2", "space_group": "Cmcm", "property": "Mössbauer parameters", "of": {"nucleus": "197Au"}, "method": {"name": "r²SCAN", "program": "dft", "known_error": "Those of linear gold(I) were 11 to 38% too small, and those of square-planar gold(III) up to 1.9 mm/s off, most of all where the measured one is near zero."}, "notes": ["Spin–orbit coupling is left out, which can move the gradients at and beside Au. In our tests it moved some heavy elements' by next to nothing, and Bi's in Bi₂Se₃ by over half.", "Where the asymmetry is near 1, the signs and Vzz's axis say little.", "The line was fitted to shifts from −1.47 to +2.45 mm/s, so one outside that range may be further off."], "structure": {"cell": {"a": 4.235, "b": 19.255, "c": 7.352}, "sites": [["Ca", "4c", 0, 0.0539, 0.25], ["Ca", "4c", 0, 0.8457, 0.25], ["Au", "4c", 0, 0.2222, 0.25], ["Au", "8f", 0, 0.4337, 0.0555], ["Ga", "8f", 0, 0.3064, 0.5548]], "relaxed_in": "r²SCAN", "starting_structure": "a calculated one from the Alexandria database"}, "values": {"sites": {"Au1": {"isomer_shift_mm_per_s": null, "quadrupole_splitting_mm_per_s": 2.53, "Vzz_1e21_V_per_m2": 21.5, "asymmetry": 0.83, "Vzz_axis": "along b"}, "Au2": {"isomer_shift_mm_per_s": null, "quadrupole_splitting_mm_per_s": -3.65, "Vzz_1e21_V_per_m2": -30.9, "asymmetry": 0.86, "Vzz_axis": "along b"}}}, "ground_state": {"method": "r²SCAN", "program": "dft", "energy_above_hull_meV_per_atom": 17, "magnetic_order": "none"}, "notes_on_the_results": {"notes": ["The parameters are for atoms at rest. Velocities are for the γ ray of 77.3 keV. The splitting has the sign of eQVzz, for the ground level's tabulated quadrupole moment Q of +547 mb (Stone, IAEA, INDC(NDS)-0833, 2021). A site's number counts its element's sites in the structure's order.", "At Au1 the isomer shift comes out as +4.36 mm/s.", "At Au2 the isomer shift comes out as +5.36 mm/s.", "By Löwdin's projections in the DFT code, Au1's d orbitals hold 9.55 electrons, and dxy + dx²−y² − (dxz + dyz)/2 − dz² is −0.08, with z along the axis of Vzz; Au2's d orbitals hold 9.68 electrons, and dxy + dx²−y² − (dxz + dyz)/2 − dz² is +0.05, with z along the axis of Vzz. These counts move charge from anions to cations, so they compare only between sites with like neighbours, and to about 0.03 electron. A positive imbalance makes Vzz more positive, but uneven p orbitals, which aren't counted, often outweigh it.", "The isomer shift is against a source in Pt, from the density at the nucleus by a straight line that is fitted to the measured shifts of 12 sites. It misses those by nearly a fifth of their range, so the shift isn't given as a value."]}, "run_times": {"this_property": ["r²SCAN single point with electric field gradients (14 atoms, 756 k-points): 3.1 min on 4 vCPUs (Intel Xeon).", "r²SCAN single point with electric field gradients on a coarser k-mesh as a check (14 atoms, 320 k-points): 1.9 min on 4 vCPUs (Intel Xeon).", "r²SCAN single point (14 atoms, 320 k-points): 19 s on 16 vCPUs (AMD EPYC).", "Together these used 25 vCPU-minutes."]}}